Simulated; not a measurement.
{"film": "amorphous InGaZnO₄ (cooled at 3 K/ps)", "defect": "an oxygen vacancy", "method": "Plane-wave PAW DFT in VASP 6.6.1, with the potentials In_d, Ga_d_GW, Zn, O and H, at 450 eV, in a periodic amorphous cell of about 72 metal atoms, made self-consistent at the one k-point (¼, ¼, ¼). Each run begins with a rough one in PBEsol, which in a charged cell gives a BRMIX warning, as it starts from neutral atoms. Every run is a single point at a structure that r²SCAN relaxed in our DFT code, in a cell that a learned potential had quenched. A defect's structure is a minimum from a search about one site. It needn't be the lowest there, nor its charge the stable one. The cell has one defect for about 100 O, and a uniform background cancels any charge. Its O are matched to the perfect film's by the least movement, which also names any vacant site, and a distance from the defect is from the nearest of that site and its H. r²SCAN and LAK are meta-GGAs, and HSE06 is a screened hybrid. A quadrupole coupling, as NMR sees it, is C_Q = eQV_zz/h, where V_zz is the largest principal value in size of the electric field gradient at the nucleus, with the atoms at rest and no spin. η is that tensor's asymmetry, from 0 to 1, and near 1 the sign of C_Q means little. Q is 2.85783 for ²H, −25.58 for ¹⁷O, 772 for ¹¹⁵In, 107 for ⁷¹Ga and 122 for ⁶⁷Zn, in mb (Pyykkö, Mol. Phys. 116, 1328, 2018), the last good to 8%. The cores are frozen, so their polarisation is left out. The atoms described are any H, any hydroxyl's O, the nearest metal to any H on metal and, where electrons are trapped, the nearby metal or pair of metals whose spheres gain most s electrons in r²SCAN. Beside an H, those must also match the metals that hold the electrons in our DFT code. If that leaves no O or no metal, the most changed one is added, which is that within 4 Å whose 1s level the defect moves most, up or down. In, Ga and Zn count as bonded to O within 2.65, 2.35 and 2.5 Å, and to H within 2.45, 2.2 and 2.25, and H to O within 1.3.", "film's_making": "The film is modelled by 8 cubic, periodic and stoichiometric cells of 168 atoms, with no surface and no hydrogen of their own. A learned potential cooled each from a melt, at 3 K/ps from 1,900 to 700 K, at no pressure. r²SCAN relaxed the cells to zero pressure, though a cube keeps a shear stress of about 1 GPa, and aged them: it put a vacancy (neutral, and +2) or a proton at each O, or a hydride beside each metal atom, relaxed, undid that and relaxed again, and kept any form that was over 0.04 eV lower with no O–O or metal–metal bond. A wider search can still find lower ones. A sputtered or ALD film isn't made so, and its structure may differ.", "known_errors": "Against PySCF's r²SCAN with all electrons in 11 small molecules, the gradients at In, Ga and Zn were on average 10 to 12% too small with the usual potentials, and 2 to 4% with semicore ones, which free the next s and p shells. With either they were about 4% too small at O, and 3% too large at H. In four cells of amorphous InGaZnO₄, semicore potentials raised In's by 10%, Ga's by 9% and Zn's by 4%. No value here is corrected for that. In five defects' cells with the usual potentials, a cutoff of 600 eV or four k-points moved an element's in r²SCAN by under 1% on average. No larger cell was tried, and no second code has repeated a film.", "lab_check": "Against seven measured couplings of Zn, Ga and O in crystalline oxides and hydroxides, r²SCAN's median miss was 20%, which misses our bar of 15%, LAK's 20% and HSE06's 18%. r²SCAN's were 20 to 26% too small at three Ga, 43% at the one Zn, and up to 17% too large at three O. With semicore potentials, which we tried afterwards, its median miss was 18%. We found none at In or H, or in a film.", "series": "Quadrupole couplings: oxygen vacancies in amorphous InGaZnO₄ (cooled at 3 K/ps)", "cell": {"name": "cell 2, site 92", "atoms_with_no_defect": "In24 Ga24 Zn24 O96", "side_Å": 12.95, "film's_density_g/cm³": 5.88}, "charge": "0", "metals_about_the_vacant_site_in_the_perfect_film": "In2Zn", "atoms_within_4_Å_of_the_defect_or_described_below,_by_their_numbers_in_this_cell,_xyz_in_Å": "the vacant site: 0.00 0.00 0.00; In 23: -0.05 -1.26 -1.26; In 0: -1.08 -0.62 1.44; Zn 56: -0.15 2.03 0.08; O 147: 0.74 1.04 -1.60; O 83: 0.20 1.57 1.95; Ga 25: 2.43 1.43 -0.94; O 87: -2.63 0.94 1.15; O 115: 0.40 -1.07 2.93; O 86: 1.97 -1.74 -1.73; O 107: 3.19 0.11 0.24; O 142: -2.82 -1.67 0.53; O 139: -1.72 2.73 -0.79; Zn 48: 1.49 0.53 2.96; O 72: 1.73 2.98 -0.06; Ga 45: 3.03 -1.74 -0.27; O 96: -1.00 -1.60 -3.05; Ga 44: -3.67 -0.10 -0.04; O 155: -0.92 -3.54 -0.66; O 85: -3.46 -0.30 -1.84", "nuclei": [{"nucleus": "¹⁷O of atom 142", "is": "the most changed O within 4 Å", "neighbours_(and_how_many_O_each_metal_has)": "Ga at 1.83 Å (4 O), Ga at 1.87 Å (5 O), In at 2.22 Å (5 O)", "from_the_defect_Å": 3.32, "in_the_perfect_film": "Ga at 1.84 Å (4 O), Ga at 1.85 Å (4 O), In at 2.15 Å (6 O)", "moved_from_there_Å": 0.41, "in_the_perfect_film_in_r²SCAN": {"C_Q_MHz": 5.08, "η": 0.53}, "C_Q_MHz": {"r²SCAN": 4.93, "LAK": 4.66, "HSE06": 5.13}, "η": {"r²SCAN": 0.76, "LAK": 0.77, "HSE06": 0.77}}, {"nucleus": "¹¹⁵In of atom 23", "is": "a metal with a share of the trapped electrons", "neighbours": "O at 2.06, 2.12, 2.46 and 2.51 Å; nearest metal In at 2.96 Å", "from_the_defect_Å": 1.78, "in_the_perfect_film": "O at 2.01, 2.03, 2.06 and 2.12 Å; nearest metal Ga at 3.32 Å", "moved_from_there_Å": 0.85, "s_electrons_gained_in_r²SCAN": 0.1, "in_the_perfect_film_in_r²SCAN": {"C_Q_MHz": -297, "η": 0.86}, "C_Q_MHz": {"r²SCAN": 333, "LAK": 338, "HSE06": 352}, "η": {"r²SCAN": 0.94, "LAK": 0.99, "HSE06": 0.97}}, {"nucleus": "¹¹⁵In of atom 0", "is": "a metal with a share of the trapped electrons", "neighbours": "O at 2.15, 2.21, 2.22, 2.28 and 2.59 Å; nearest metal In at 2.96 Å", "from_the_defect_Å": 1.9, "in_the_perfect_film": "O at 2.05, 2.11, 2.15, 2.19, 2.21 and 2.56 Å; nearest metal Ga at 2.96 Å", "moved_from_there_Å": 0.2, "s_electrons_gained_in_r²SCAN": 0.08, "in_the_perfect_film_in_r²SCAN": {"C_Q_MHz": 316, "η": 0.28}, "C_Q_MHz": {"r²SCAN": 274, "LAK": 281, "HSE06": 289}, "η": {"r²SCAN": 0.02, "LAK": 0.1, "HSE06": 0.03}}], "other_atoms_within_4_Å": {"columns": "the atom (and its neighbours), its distance from the defect in Å, C_Q in MHz in the perfect film in r²SCAN, the same here in r²SCAN, LAK and HSE06, and η here in r²SCAN", "rows": ["Zn 56 (4 O) 2.04 -19.6 27.9 28.5 28.1 0.87", "O 147 (In2GaZn, was In2Ga) 2.05 5.61 2.82 2.70 2.94 0.71", "O 83 (In2Zn2) 2.51 3.48 -4.56 -4.31 -4.79 0.81", "Ga 25 (4 O) 2.97 -12.2 -17.2 -17.2 -17.8 0.88", "O 87 (In3Ga) 3.02 -2.47 2.27 2.23 2.25 0.80", "O 115 (In2Zn2) 3.14 -2.40 2.15 2.04 2.20 0.81", "O 86 (In2Ga) 3.15 4.29 5.03 4.59 5.32 0.26", "O 107 (Ga3) 3.20 6.29 6.03 5.68 6.25 0.49", "O 139 (In3Zn) 3.32 -2.74 -2.67 -2.58 -2.68 0.32", "Zn 48 (4 O) 3.35 32.6 27.8 28.3 28.7 0.85", "O 72 (GaZn3) 3.44 3.22 3.75 3.64 3.80 0.24", "Ga 45 (4 O) 3.51 -16.4 -23.8 -23.9 -25.0 0.24", "O 96 (In2Zn) 3.59 4.86 4.80 4.47 5.00 0.95", "Ga 44 (5 O, was 4 O) 3.67 19.1 -15.2 -15.3 -15.9 0.72", "O 155 (In2Ga, was InGaZn) 3.72 4.56 5.16 4.74 5.47 0.41", "O 85 (InGaZn) 3.93 4.94 4.24 3.97 4.46 0.50"]}, "run_times": ["r²SCAN ground state, with core levels and field gradients, in VASP, 2 runs (167 to 168 atoms): 473 to 777 s each on 16 vCPUs (AMD EPYC).", "LAK ground state, with core levels and field gradients, in VASP (167 atoms): 933 s on 16 vCPUs (AMD EPYC).", "HSE06 ground state, with core levels and field gradients, in VASP (167 atoms): 1,979 s on 16 vCPUs (Intel Xeon)."]}